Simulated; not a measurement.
{"formula": "IrSbS", "space_group": "P2_13", "property": "phonon spectrum", "method": {"name": "harmonic phonons by finite displacements in r²SCAN", "program": "The DFT code for the forces and phonopy 4.13 for the interpolation, with our own scripts for the force constants and sums", "known_error": "In our tests of r²SCAN on insulators without moments, the highest optical frequency at Γ, without any longitudinal shift, was typically 1.3% from the measured one (91 crystals) and the entropy at 298 K 1.2% (62), with nine in ten within about 6 and 4%, but one soft polar mode was 30% too low."}, "notes": ["The force constants are from frozen waves at 4 distinct wavevectors, on a superlattice that is at least 12 Å across.", "The LO–TO splitting is from Born charges and ε∞ found by perturbation theory with r²SCAN.", "The sums over the modes are given whether or not the crystal survives to each temperature, and leave out anharmonicity and thermal expansion.", "An instability between the calculated wavevectors could be missed, as could a weak one to a uniform strain.", "The Debye temperature is that of a Debye spectrum with the same mean frequency, and can lie far from the usual one, which rests on the sound waves.", "The dispersion's lines are in the reciprocal axes of the conventional cell, and run from Γ up to the wave that doubles the primitive cell. A point with * is interpolated, which is least sure for the lowest branches, and can make a real mode imaginary. At ζ = 0 the longitudinal modes have their shift for that direction.", "The values leave out spin–orbit coupling.", "The remaining notes are on the crystal's structure and ground state.", "The gap in r²SCAN is typically 20 to 30% too narrow, by our tests.", "With spin–orbit coupling a gap in r²SCAN is usually too narrow, so it needn't be nearer the real one than the gap without."], "structure": {"cell": {"a": 6.073}, "sites": [["Ir", "4a", 0.0119, 0.0119, 0.0119], ["Sb", "4a", 0.3779, 0.3779, 0.3779], ["S", "4a", 0.6164, 0.6164, 0.6164]], "relaxed_in": "r²SCAN", "starting_structure": "a calculated one from the Materials Project"}, "values": {"has_imaginary_modes": false, "highest_frequency_cm-1": 360, "optical_frequencies_at_gamma_cm-1": [110, 112, 112, 112, 118, 118, 154, 154, 154, 166, 169, 169, 169, 208, 208, 213, 213, 213, 226, 226, 226, 293, 293, 303, 303, 303, 317, 317, 317, 340, 358, 358, 358], "frequencies_at_zone_boundary_cm-1": {"X": [72, 72, 75, 75, 119, 119, 128, 128, 138, 138, 142, 142, 161, 161, 171, 171, 211, 211, 213, 213, 220, 220, 230, 230, 290, 290, 296, 296, 312, 312, 318, 318, 347, 347, 358, 358], "M": [96, 96, 100, 100, 115, 115, 118, 118, 137, 137, 138, 138, 162, 162, 167, 167, 208, 208, 212, 212, 218, 218, 230, 230, 297, 297, 300, 300, 309, 309, 322, 322, 351, 351, 357, 357], "R": [110, 110, 110, 110, 116, 116, 116, 116, 132, 132, 132, 132, 165, 165, 165, 165, 204, 204, 204, 204, 225, 225, 225, 225, 303, 303, 303, 303, 322, 322, 322, 322, 359, 359, 359, 359]}, "dispersion_cm-1": {"(ζ, 0, 0)": {"ζ = 0": [0, 0, 0, 110, 112, 112, 113, 118, 118, 154, 154, 154, 166, 169, 169, 173, 208, 208, 213, 213, 220, 226, 226, 240, 293, 293, 303, 303, 303, 317, 317, 318, 340, 358, 358, 358], "ζ = 1/4*": [38, 39, 71, 100, 104, 114, 121, 124, 125, 146, 149, 155, 162, 165, 172, 173, 209, 210, 212, 215, 220, 222, 228, 236, 290, 294, 297, 301, 307, 316, 317, 320, 343, 353, 358, 359], "ζ = 1/2": [72, 72, 75, 75, 119, 119, 128, 128, 138, 138, 142, 142, 161, 161, 171, 171, 211, 211, 213, 213, 220, 220, 230, 230, 290, 290, 296, 296, 312, 312, 318, 318, 347, 347, 358, 358]}, "(ζ, ζ, 0)": {"ζ = 0": [0, 0, 0, 110, 112, 112, 113, 118, 118, 154, 154, 154, 166, 169, 169, 173, 208, 208, 213, 213, 220, 226, 226, 240, 293, 293, 303, 303, 303, 317, 317, 318, 340, 358, 358, 358], "ζ = 1/4*": [55, 64, 88, 102, 107, 112, 120, 121, 132, 142, 143, 151, 161, 163, 170, 172, 208, 210, 212, 215, 218, 220, 228, 235, 291, 294, 299, 303, 305, 312, 319, 321, 345, 352, 357, 359], "ζ = 1/2": [96, 96, 100, 100, 115, 115, 118, 118, 137, 137, 138, 138, 162, 162, 167, 167, 208, 208, 212, 212, 218, 218, 230, 230, 297, 297, 300, 300, 309, 309, 322, 322, 351, 351, 357, 357]}, "(ζ, ζ, ζ)": {"ζ = 0": [0, 0, 0, 110, 112, 112, 113, 118, 118, 154, 154, 154, 166, 169, 169, 173, 208, 208, 213, 213, 220, 226, 226, 240, 293, 293, 303, 303, 303, 317, 317, 318, 340, 358, 358, 358], "ζ = 1/4*": [72, 73, 100, 104, 110, 112, 120, 123, 131, 139, 140, 147, 162, 162, 168, 169, 207, 208, 212, 213, 218, 220, 228, 234, 293, 295, 302, 304, 306, 310, 321, 322, 348, 353, 357, 359], "ζ = 1/2": [110, 110, 110, 110, 116, 116, 116, 116, 132, 132, 132, 132, 165, 165, 165, 165, 204, 204, 204, 204, 225, 225, 225, 225, 303, 303, 303, 303, 322, 322, 322, 322, 359, 359, 359, 359]}}, "density_of_states": {"bin_width_cm-1": 20, "percent_of_modes": [0, 0, 1, 2, 5, 10, 10, 5, 11, 0, 15, 7, 0, 0, 7, 11, 4, 11]}, "mean_frequency_cm-1": 212, "mean_frequency_by_element_cm-1": {"Ir": 149, "Sb": 178, "S": 310}, "debye_temperature_of_the_mean_frequency_K": 407, "widest_gap_cm-1": 50, "branch_groups": [{"branches": 16, "range_cm-1": [0, 173], "kinetic_energy_percent": {"Ir": 59, "Sb": 37}}, {"branches": 8, "range_cm-1": [203, 240], "kinetic_energy_percent": {"Sb": 70, "Ir": 28}}, {"branches": 8, "range_cm-1": [290, 323], "kinetic_energy_percent": {"S": 94}}, {"branches": 4, "range_cm-1": [340, 360], "kinetic_energy_percent": {"S": 91}}], "zero_point_energy_meV_per_atom": 39.5, "vibrational_free_energy_meV_per_atom": {"50 K": 39, "100 K": 37, "200 K": 22, "298 K": -2, "600 K": -119, "1000 K": -332}, "vibrational_entropy_J_per_K_mol_atoms": {"50 K": 1.9, "100 K": 7.8, "200 K": 19.5, "298 K": 28.1, "600 K": 44.6, "1000 K": 57.2}, "isochoric_heat_capacity_J_per_K_mol_atoms": {"50 K": 4.8, "100 K": 12.8, "200 K": 20.3, "298 K": 22.6, "600 K": 24.3, "1000 K": 24.7}, "isochoric_specific_heat_at_298_K_J_per_g_K": 0.196, "mean_on_site_force_constant_N_per_m": {"Ir": 282, "Sb": 253, "S": 186}, "rms_displacement_along_one_axis_at_298_K_Å": {"Ir": 0.053, "Sb": 0.057, "S": 0.062}, "rms_displacement_along_one_axis_at_0_K_Å": {"Ir": 0.026, "Sb": 0.03, "S": 0.043}}, "ground_state": {"method": "r²SCAN", "program": "dft", "energy_above_hull_meV_per_atom": 0, "magnetic_order": "none"}, "notes_on_the_results": {"notes": ["The optical frequencies at Γ are without the shift of the longitudinal modes, which takes none above the highest.", "The zone's boundary is listed only where a wave doubles the cell. The softest mode there has 56% of its kinetic energy on Ir and 37% on Sb, and moves the atoms mostly across the wavevector."]}, "run_times": {"this_property": ["r²SCAN single point (12 atoms, 128 k-points): 16 s on 4 vCPUs (AMD EPYC).", "r²SCAN single point, 27 runs: from 10 s (12 atoms, 128 k-points) to 42 s (24 atoms, 64 k-points) on 16 vCPUs (AMD EPYC), summing to 11 min.", "r²SCAN DFPT permittivity and Born charges with their ground state (12 atoms, 5×5×5 k-mesh, further k-points of its own for the field's response): 15 s on 16 vCPUs (AMD EPYC).", "phonopy, phonon spectrum and thermal properties from given force constants (12 atoms): 2 s on 4 vCPUs (Intel Xeon).", "phonopy, phonon density of states from given force constants (12 atoms): 2 s on 4 vCPUs (Intel Xeon).", "phonopy, phonon dispersion from given force constants (12 atoms): 2 s on 4 vCPUs (Intel Xeon).", "Together these used 3.0 vCPU-hours."]}}